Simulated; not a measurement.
{"formula": "Y2CuGe6", "space_group": "Amm2", "property": "plasma frequency and Fermi velocity", "method": {"name": "r²SCAN", "program": "The DFT code and BoltzTraP2 26.3.1", "known_error": "In our tests on 28 metals, its plasma frequencies missed the measured ones by 13% in the median and were mostly too high, most of all in the magnets Fe and FeSn, at 1.7 and 2.6 times the measured."}, "notes": ["BoltzTraP2 interpolated the bands from 3934 irreducible k-points. The sums over the Fermi surface are at 300 K, without spin–orbit coupling. The plasma frequency is Drude's, unscreened. All electrons are taken to have one mean free path λ, which isn't calculated. Correlations that make electrons heavier are left out.", "The remaining notes are on the crystal's structure and ground state.", "A real form can lie above another if it is made at high pressure or temperature. DFT can also misrank two forms, as r²SCAN puts rutile above anatase, and hcp Co above bcc."], "caution": "The crystal's structure or ground state is in some doubt; see the notes after the results.", "values": {"plasma_frequency_eV": 3.94, "rms_fermi_velocity_1e5_m_per_s": 7.25, "resistivity_times_mean_free_path_1e-16_ohm_m2": 24.9, "lowest_plasma_frequency_eV": 2.89, "highest_plasma_frequency_eV": 4.49, "resistivity_times_mean_free_path_along_best_axis_1e-16_ohm_m2": 20.7, "resistivity_times_mean_free_path_along_worst_axis_1e-16_ohm_m2": 36.6}, "structure": {"cell": {"a": 4.095, "b": 4.009, "c": 21.33}, "sites": [["Y", "2a", 0, 0, 0], ["Y", "2a", 0, 0, 0.3347], ["Cu", "2b", 0.5, 0, 0.5564], ["Ge", "2a", 0, 0, 0.6155], ["Ge", "2a", 0, 0, 0.7307], ["Ge", "2b", 0.5, 0, 0.1163], ["Ge", "2b", 0.5, 0, 0.2319], ["Ge", "2b", 0.5, 0, 0.4479], ["Ge", "2b", 0.5, 0, 0.8768]], "relaxed_in": "r²SCAN", "starting_structure": "a calculated one from the Materials Project"}, "ground_state": {"method": "r²SCAN", "program": "dft", "energy_above_hull_meV_per_atom": 67, "magnetic_order": "none"}, "notes_on_the_results": {"notes": ["The plasma frequency is 4.49 eV along b, 4.24 along a and 2.89 along c, with a root mean square of 3.94.", "The resistivity times λ is 20.7 × 10⁻¹⁶ Ω m² along b, 22.4 along a and 36.6 along c, with a harmonic mean of 24.9.", "The remaining notes are on the crystal's structure and ground state.", "The crystal lies 67 meV per atom above another structure of this formula, one built by analogy with a form of Dy₂PdGe₆, in space group Cmce."]}, "run_times": {"this_property": ["r²SCAN single point with band energies (9 atoms, 240 k-points, bands at 96 k-points): 50 s on 4 vCPUs (AMD EPYC).", "r²SCAN single point with band energies, 9 runs (9 atoms, 240 k-points): from 18 s (bands at 238 k-points) to 2.3 min (bands at 1,967 k-points) on 16 vCPUs (AMD EPYC), summing to 9.1 min.", "BoltzTraP2, band interpolation and Boltzmann transport, 4 runs (9 atoms): from 5 s (4 bands, 96 irreducible k-points) to 14 s (6 bands, 1,440 irreducible k-points) on 4 vCPUs, summing to 33 s.", "BoltzTraP2, band interpolation and Boltzmann transport (9 atoms, 6 bands, 3,934 irreducible k-points): 41 s on 32 vCPUs (AMD EPYC).", "Together these used 2.9 vCPU-hours."]}}